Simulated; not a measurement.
{"formula": "Ti2FeNiSb2", "space_group": "R3m", "property": "Mössbauer parameters", "of": {"nucleus": "121Sb"}, "method": {"name": "r²SCAN", "program": "dft", "known_error": "In our tests its isomer shifts missed 16 measured ones by 0.5 mm/s on average, and its quadrupole couplings missed 83 measured ones of various elements, three of them Sb's, by 10% in the median."}, "notes": ["The parameters are for atoms at rest. Velocities are for the γ ray of 37.13 keV. The coupling is eQVzz, for the ground level's tabulated quadrupole moment Q of −543 mb (Stone, IAEA, INDC(NDS)-0833, 2021). A site's number counts its element's sites in the structure's order.", "The isomer shift is against InSb, from the density at the nucleus by a straight line that is fitted to the measured shifts of 16 sites. In our tests that line put InSb itself at +0.47 mm/s, and not at zero. How well it ranks similar crystals hasn't been tested.", "Spin–orbit coupling is left out, which can move the gradients at and beside Sb. In our tests it moved some heavy elements' by next to nothing, and Bi's in Bi₂Se₃ by over half."], "caution": "The crystal's structure or ground state is in some doubt; see the notes after the results.", "structure": {"cell": {"a": 4.176, "c": 20.228}, "sites": [["Ti", "3a", 0, 0, 0], ["Ti", "3a", 0, 0, 0.4927], ["Fe", "3a", 0, 0, 0.1182], ["Ni", "3a", 0, 0, 0.6221], ["Sb", "3a", 0, 0, 0.2447], ["Sb", "3a", 0, 0, 0.7483]], "relaxed_in": "r²SCAN", "starting_structure": "a calculated one from the Materials Project"}, "values": {"sites": {"Sb1": {"isomer_shift_mm_per_s": 2.75, "quadrupole_coupling_mm_per_s": 2.47, "Vzz_1e21_V_per_m2": -5.63, "asymmetry": 0, "Vzz_axis": "along c (towards a neighbouring Fe)"}, "Sb2": {"isomer_shift_mm_per_s": 3.08, "quadrupole_coupling_mm_per_s": -3.23, "Vzz_1e21_V_per_m2": 7.37, "asymmetry": 0, "Vzz_axis": "along c (towards a neighbouring Ni)"}}, "mean_isomer_shift_mm_per_s": 2.91}, "ground_state": {"method": "r²SCAN", "program": "dft", "energy_above_hull_meV_per_atom": 0, "magnetic_order": "none"}, "notes_on_the_results": {"notes": ["By Löwdin's projections, Sb1's valence shell holds 1.57 s and 3.92 p electrons, of which the p orbital along the axis of Vzz holds 1.32 electrons, and the two across it 1.30 each on average; Sb2's valence shell holds 1.52 s and 3.81 p electrons, of which the p orbital along the axis of Vzz holds 1.26 electrons, and the two across it 1.28 each on average. These counts move charge from anions to cations, so they compare only between sites with like neighbours, and to about 0.03 electron. In our tests an imbalance of under 0.2 electron followed the gradient poorly. In a few test crystals an s electron was worth about −19 mm/s of shift, and a p electron +1.", "The remaining notes are on the crystal's structure and ground state.", "Without spin–orbit coupling, a narrow gap in r²SCAN of a compound of Sb, Te, Hg or Tl can be too wide as well as too narrow."]}, "run_times": {"this_property": ["r²SCAN single point with electric field gradients (6 atoms, 392 k-points): 15 s on 4 vCPUs (AMD EPYC).", "r²SCAN single point (6 atoms, 392 k-points): 16 s on 4 vCPUs (AMD EPYC).", "Together these used 2.1 vCPU-minutes."]}}